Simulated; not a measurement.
{"formula": "La2AuGa2", "space_group": "C2/m", "property": "optical response and colour of a metal", "method": {"name": "r²SCAN", "program": "dft", "known_error": "In our tests on 21 metals, its reflectance near 633 nm missed the measured one by 4 percentage points in the median, but by 19 to 28 in copper, TiN and AuAl₂, and in an earlier test by 38 in VN."}, "notes": ["The spectrum is that of independent particles, without local fields or spin–orbit coupling. The free electrons' damping isn't calculated, but taken as 0.1 eV. The transitions between bands are smeared by 0.1 eV, and their lifetimes, which would smooth peaks and dips, are left out.", "A reflectance is a flat surface's at normal incidence, and the colour is that of its mirror reflection in daylight. They and ε are means over polarisations. The film is free-standing and has that mean ε, and the sunlight is AM1.5G. The sphere is far smaller than the wavelength, and a value for a range is a mean over photon energy.", "r²SCAN puts the filled d bands of Au too high, so any transitions from them begin too low, in a true metal by some tenths of an eV. r²SCAN misplaces the f levels of La, so the transitions from or to them are unreliable.", "The lowest plasmon is taken as the first energy at which ε₁ rises through zero with an ε₂ under 2, or under 5 if that zero is sharp. The strongest peak of energy loss can lie far higher. Over 8 eV ε₁ often grazes zero, so the plasmon can be many eV wide, and another zero could have counted. Its energy hasn't been tested against measurement."], "structure": {"cell": {"a": 11.091, "b": 4.604, "c": 11.45, "beta": 119.46}, "sites": [["La", "4i", 0.0379, 0, 0.3384], ["La", "4i", 0.195, 0, 0.1128], ["Au", "4i", 0.2601, 0, 0.6658], ["Ga", "4i", 0.3693, 0, 0.4382], ["Ga", "4i", 0.4825, 0, 0.1055]], "relaxed_in": "r²SCAN", "starting_structure": "a calculated one from the Alexandria database"}, "values": {"unscreened_plasma_energy_of_free_electrons_eV": 2.26, "least_unscreened_plasma_energy_over_polarisations_eV": 1.66, "polarisation_of_plasmon_and_onset": "in the direction in which the crystal conducts best", "lowest_plasmon_eV": 12.55, "interband_onset_eV": null, "reflectance_percent": {"450 nm": 51, "550 nm": 52, "633 nm": 53, "650 nm": 53}, "permittivity_at_633_nm": {"ε1": -0.45, "ε2": 18}, "interband_ε2": {"0.5 eV": 51, "0.75 eV": 39, "1 eV": 35, "1.25 eV": 28, "1.5 eV": 24, "2 eV": 18, "3 eV": 8.8, "5 eV": 8.3}, "plasmonic_quality_−ε1/ε2_at_633_nm": 0.02, "colour_CIELAB": {"L*": 77, "a*": 0, "b*": 2, "C*": 2}, "sunlight_absorbed_by_an_opaque_piece_percent": 45, "daylight_through_a_10_nm_film_percent": 27, "width_of_hyperbolic_range_eV": 0.0, "absorption_of_a_small_sphere_in_water_um2_per_um3": {"400 to 700 nm": 20, "700 to 1350 nm": 5.6}, "mean_interband_ε2_from_800_to_2500_nm": 34}, "ground_state": {"method": "r²SCAN", "program": "dft", "energy_above_hull_meV_per_atom": 64, "magnetic_order": "none"}, "notes_on_the_results": {"notes": ["The free electrons' plasma energy is 2.26 eV (2.7 along b, 2.3 nearly perpendicular to the bc plane and 1.7 at 8° from c). The plasmon is given for light polarised in the direction in which the crystal conducts best. That polarisation's ε₁ first rises through zero at 0.73 eV, but with an ε₂ of 34 that is too damped to count as a plasmon. The lowest zero that is sharp, or has little loss, is the plasmon at 12.55 eV.", "Up to 8 eV, the mean ε₂ of the transitions between bands has a local peak of 10 at 4.5 eV. For light polarised in the direction in which the crystal conducts best, the ε₂ of the transitions between bands is already over 1 at 0.3 eV, the lowest energy that is looked at, so no onset is given. A clear window, in which it stays under 1 just above the plasmon, is looked for only where the plasmon lies under 5 eV.", "At 633 nm, by axis, ε is −2.5 + 19i along a, −1.8 + 18i perpendicular to the ab plane and 2.9 + 17i along b. Depending on the polarisation, the reflectance runs from 49 to 56%, a contrast of 7 points.", "The absorption of a small sphere of it in water has no strong, clear peak between 0.5 and 5 eV, but rises to 61 μm² per μm³ by 5 eV. The sphere's plasmon needs ε₁ near −3.5 and a small ε₂.", "From 1.01 eV to 2.26 eV, ε₁ is negative for one polarisation and positive for another, and that is the widest of several such stretches. But to count as hyperbolic it has to be larger in size than ε₂ in both, and no such range is 0.05 eV wide. Within that stretch it comes nearest at 2.05 eV, where ε is −2.8 + 19i at 17° from a and 2.6 + 18i along b."]}, "run_times": {"this_property": ["r²SCAN single point with independent-particle optics (10 atoms, 288 k-points, 144-point k-mesh for the optics, 187 bands, k·p interpolation between the k-points): 75 s on 16 vCPUs (AMD EPYC)."]}}